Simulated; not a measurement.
{"formula": "La2Zr2O7", "space_group": "Cmc2_1", "property": "band gap under pressure", "method": {"name": "r²SCAN, from cells of slightly less and more volume with the shape and atoms relaxed, at 0 K", "program": "dft", "known_error": "In our tests of r²SCAN on nine mostly stiff crystals without moments, the gap's dE/d ln V was on average 1.0 eV from the measured one and its dE/dP 7 meV per GPa, though a soft crystal's error per GPa can be many times that."}, "notes": ["The remaining notes are on the crystal's structure and ground state.", "The gap in r²SCAN is typically 20 to 30% too narrow, by our tests."], "caution": "Some of these results are doubtful; see the notes after them.", "values": {"gap_slope_with_pressure_meV_per_GPa": null, "gap_slope_with_log_volume_eV": null, "least_direct_gap_slope_with_log_volume_eV": null, "hydrostatic_bulk_modulus_GPa": null}, "structure": {"cell": {"a": 4.087, "b": 27.558, "c": 5.79}, "sites": [["La", "4a", 0, 0.0566, 0], ["La", "4a", 0, 0.2161, 0.4416], ["Zr", "4a", 0, 0.3423, 0.4534], ["Zr", "4a", 0, 0.4461, 0.9679], ["O", "4a", 0, 0.0415, 0.4389], ["O", "4a", 0, 0.1483, 0.9399], ["O", "4a", 0, 0.2849, 0.6849], ["O", "4a", 0, 0.2898, 0.195], ["O", "4a", 0, 0.3901, 0.7405], ["O", "4a", 0, 0.4114, 0.2746], ["O", "4a", 0, 0.4861, 0.6374]], "relaxed_in": "r²SCAN", "starting_structure": "a guess, made by putting other elements into another crystal's structure, and relaxing or resizing it with learned potentials"}, "ground_state": {"method": "r²SCAN", "program": "dft", "energy_above_hull_meV_per_atom": 70, "band_gap_eV": 4.26, "magnetic_order": "none"}, "notes_on_the_results": {"notes": ["Under pressure the structure rearranges, with atoms moving by up to 0.14 Å, so the numbers that follow may be far off, and don't count as results. With 2% less and more volume (steps of 0.02 in ln V), and the shape and atoms relaxed, the pressure changes by +1.79 and −2.04 GPa, which is a bulk modulus of 95.9 GPa. Each 1% of volume changes a by 0.03%, b by 0.63% and c by 0.34%. The r²SCAN gap changes by −57 meV when squeezed and by −12 meV when stretched. Those make no single slope. The squeezed side alone gives a dE/d ln V of 2.84 eV and the stretched side −0.59, and neither counts as a result. The least direct gap changes by −59 meV when squeezed and by −13 meV when stretched. Those make no single slope. The squeezed side alone gives a dE/d ln V of 2.97 eV and the stretched side −0.66, and neither counts as a result.", "Its elastic constants didn't settle whether the structure is mechanically stable, and these results are for it with its symmetry kept.", "The remaining notes are on the crystal's structure and ground state.", "The crystal lies 70 meV per atom above another structure of this formula, a measured one (COD 2002248) in space group Fd-3m."]}, "run_times": {"this_property": ["r²SCAN relaxation in a fixed cell, 8 runs (22 atoms, 189 k-points): from 23 s (2 steps) to 79 s (8 steps) on 16 vCPUs (AMD EPYC), summing to 7.5 min.", "r²SCAN single point with band energies, 3 runs (22 atoms, 40 k-points): from 11 s (bands at 34 k-points) to 14 s (bands at 33 k-points) on 16 vCPUs (AMD EPYC), summing to 37 s.", "Together these used 2.2 vCPU-hours."]}}